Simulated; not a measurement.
{"formula": "AlN", "space_group": "Fm-3m", "property": "large polarons", "method": {"name": "r²SCAN, by Fröhlich's model and Feynman's solution of it, from the band masses, the Born charges and the vibrations at Γ", "program": "dft", "known_error": "In our tests on six simple semiconductors and halides, the electrons' coupling lay within 20% of the value that follows from measurements in five (listed by Devreese, arXiv:cond-mat/0004497) and was half of it in CuCl (whose measured phonon we took from memory), and holes, edges of d or f bands and compounds of Pb, Bi or Po weren't tested."}, "notes": ["Masses are in electron masses, at the polar phonons' energy from each band edge, and α is the Fröhlich coupling. The model leaves out short-range forces, which can trap a carrier whatever its α.", "The remaining notes are on the crystal's structure and ground state.", "A real form can lie above another if it is made at high pressure or temperature. DFT can also misrank two forms, as r²SCAN puts rutile above anatase, and hcp Co above bcc.", "The gap in r²SCAN is typically 20 to 30% too narrow, by our tests."], "caution": "The crystal's structure or ground state is in some doubt; see the notes after the results.", "structure": {"cell": {"a": 4.038}, "sites": [["Al", "4a", 0, 0, 0], ["N", "4b", 0.5, 0.5, 0.5]], "relaxed_in": "r²SCAN", "starting_structure": "a calculated one from the Materials Project"}, "values": {"electron_frohlich_coupling": 1.11, "electron_polaron_binding_meV": 126, "electron_polaron_mass_m_e": 0.51, "hole_frohlich_coupling": 1.76, "hole_polaron_binding_meV": 202, "hole_polaron_mass_m_e": 1.5, "mean_longitudinal_polar_phonon_meV": 112}, "ground_state": {"method": "r²SCAN", "program": "dft", "energy_above_hull_meV_per_atom": 169, "magnetic_order": "none"}, "notes_on_the_results": {"notes": ["ε∞ is 4.75 and ε₀ is 17.9, and 1/ε∞ − 1/ε₀, as a mean over directions, is 0.155. The longitudinal polar modes that screen most lie at about 112 meV.", "Electrons, at X: the conductivity mass is 0.42, and α uses ⟨√m⟩² = 0.42. Summed over the polar modes, α is 1.11, and with a mean phonon of 112 meV the length √(ħ/2mω) is 9.0 Å. The polaron is bound by 126 meV, and its mass is 0.51.", "Holes, at Γ: the conductivity mass is 1.1, and α uses ⟨√m⟩² = 1.1, over 3 bands. Summed over the polar modes, α is 1.76, and with a mean phonon of 112 meV the length √(ħ/2mω) is 5.6 Å. That is only a few atomic spacings, so the model's values are rough. The polaron is bound by 202 meV, and its mass is 1.5. The bands' mixing, which is left out, would make the polaron heavier. By direction and band, the masses run from about 0.24 to 4.2 or more, so one mass stands for them only roughly.", "The remaining notes are on the crystal's structure and ground state.", "The crystal lies 169 meV per atom above another structure of this formula, a measured one (COD 9008860) in space group P6_3mc."]}, "run_times": {"this_property": ["r²SCAN DFPT Γ-point phonons, permittivity and Born charges with their ground state (2 atoms, 8×8×8 k-mesh, further k-points of its own for the field's response): 5 s on 4 vCPUs (AMD EPYC).", "r²SCAN single point with band energies, 2 runs (2 atoms, 8×8×8 k-mesh): 2 s (bands at 49 k-points) and 3 s (bands at 56 k-points) on 4 vCPUs (AMD EPYC).", "Together these used 40 vCPU-seconds."]}}